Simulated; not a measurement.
{"title": "Br₂ breaking the Ge–Ge back bond of (*Ge)₂GeF₂, on Ge(111), with one F on each top Ge atom (after 1 F₂)", "sort": "cleavage of a back bond", "process": "chemical etching, by neutral molecules or atoms in a vacuum, with no ions, light or solvent", "equation": "(*Ge)₂GeF₂ + Br₂(g) → (*Ge)GeBrF₂ + *GeBr", "notation": "A star marks an atom that is bound to the rest of the solid, a dot a dangling bond, and (g) one molecule or atom in the gas.", "surface": "Ge(111), with one F on each top Ge atom. It was made from the H-ended face, with F in place of each H. The surface had already been through (*Ge)₃GeF + F₂(g) → (*Ge)₂GeF₂ + *GeF. Each earlier step gave the lowest such product that a search found, whatever its barrier.", "molecules": ["Br₂, bromine"], "series": [{"series": "A molecule breaks one of a surface atom's bonds (the proton's relay: none; the surface: Ge(111), with one F on each top Ge atom; the site: 1; the bond: to *Ge (a back bond); the atom's end groups: F₂; the atom's bonds to the solid: 2; the earlier steps: 1 × F₂)", "what_changes": "the etchant", "here": "Br₂"}, {"series": "A molecule breaks one of a surface atom's bonds (the etchant: Br₂; the proton's relay: none; the atom's end groups: F₂; the atom's bonds to the solid: 2; the earlier steps: 1 × F₂; the kind of bond: one to the solid)", "what_changes": "the surface and its site", "here": "Ge(111), with one F on each top Ge atom; site 1; (*Ge)₂GeF₂; bond to *Ge (a back bond)"}, {"series": "A molecule breaks one of a surface atom's bonds (the etchant: Br₂; the proton's relay: none; the surface: Ge(111), with one F on each top Ge atom; the site: 1; the atom's end groups at first: F; the kind of bond: one to the solid; the earlier steps' gas: F₂)", "what_changes": "the number of earlier steps on that atom", "here": "1, (*Ge)₂GeF₂, bond to *Ge (a back bond)"}], "method": {"slab": "The slab was cut from the bulk crystal, with 3 bilayers and an H-capped back. The lowest bilayer and its H are held. For this record DFT relaxed all but the 27 held atoms of the slab's 74 (Ge₅₄H₉F₁₁), in a periodic cell of 12.00 by 12.00 Å at 120° (1.25 nm²) that is 25 Å high.", "dft": "Plane-wave PAW DFT, with a cutoff of 570 eV (around which the plane waves fade out), a 2×2 mesh of k-points shifted from Γ by 0.5 and 0.5 of a step, Gaussian smearing of 0.01 eV and a dipole correction. Each gas is one molecule in a box, at the same cutoff. Structures were converged on r²SCAN+rVV10's own forces, to 0.03 eV/Å unless a doubt says otherwise, by our optimiser, in which a learned potential only chooses the next point. Each energy is then a single point with a search for lower electronic states, magnetic ones included. The values in HSE06-D3(BJ), rev-vdW-DF2 and RPBE are such single points on r²SCAN+rVV10's structures, and not those methods' own minima or saddles. RPBE has no dispersion term, so can put a state that dispersion binds, as it does a large adsorbed molecule, far too high.", "search": "Paths were searched with the potential PET-MAD (PET-MAD-S 1.6, learned from r²SCAN without spin), with D3(BJ) added. From 2 choices of reacting atoms it relaxed 80 poses with the bonds half made, tried to climb from 13 of them to saddles, and drove the bonds from 26 other starts, and found 0 paths. A path, or another reaction altogether, may exist. Beside those counts, a second search from 32 new starts, with another learned potential, offered DFT no further path. Paths that begin after some other reaction were refused. That was so for 27 of the first search's tries, so another reaction may come first. Products with no other broken bond were also sought from every side of the bond. A further try sought open lines along which to lead the etchant to the bond, but none looked promising in PET-MAD, so DFT followed none.", "zero_point_terms": "They are harmonic, from the vibrations of 14 atoms at and around the reacting bonds, with all the others held.", "warnings": "The optimiser's points go through the program's interface for dynamics, which can warn of a trajectory's energy whenever the search jumps to an unrelated structure. A real change of electronic state at a given structure shows against its single point, and is then listed as a doubt."}, "known_errors": ["Where 17 saddles from the same search were set against experiments, mostly for small molecules on silicon and metals, r²SCAN+rVV10's energy from the gas was off by 0.38 eV on average (70% of their mean size), and too low in 16. Against seven measured activation energies of eliminations from silanes, halodisilanes and germanes in the gas, r²SCAN+rVV10 with zero-point terms was off by 0.18 eV on average (8%), and missed our mark on the changes between like reactions (0.28 eV off, or about 100% of their mean size). On those molecules ωB97M-V (7%) and CCSD(T) (5%) met our marks. The highest step of one atom's removal didn't predict the measured activation energies of eight whole etches of Si and SiO₂, and missed our mark. Three of those, all by halogens or their atoms, had a stage for which no path to a stable product was found, and the other five were off by 0.8 eV on average (about 80%).", "In a random 44 steps with a whole barrier, a harder search from another seed moved that by a mean 0.04 eV (3%), and lowered no highest saddle by over 0.05 eV, but in two it found only a barrier 0.3 or 0.5 eV (5 or 48%) higher. Of eight with a partial or stray path, it lowered one by 1.05 eV (75% of those barriers' mean). Of 11 with no barrier, it gave a saddle in one. ", "Energies are electronic ones, extrapolated to no smearing, with no zero-point, thermal or entropy terms and no spin–orbit coupling. They hold for this slab and coverage, and the slab's size wasn't varied for this case.", "A surface that earlier steps prepared may not be in its lowest form. "], "doubts": ["In this step both of the molecule's halves form new bonds. A step in which one atom is taken and the rest escapes as a radical wasn't searched, and may be easier.", "In the surface before the step F74 lies 1.8 Å under Ge46, where it may not get directly from the gas.", "Some of these results are doubtful; see the notes after them."], "reacting_bonds": {"mechanism_searched": "The reacting Ge atom gains Br, and the Ge atom from which it parts gains Br.", "where_the_product's_search_began": "directly", "bonds_to_form": ["Ge46–Br75", "Ge37–Br76"], "bonds_to_break": ["Br75–Br76", "Ge46–Ge37"]}, "outcome": "No path for this step was found, so the barrier is unknown. The search ended thus: “The search with the potential found no path.” The product is the lowest that a separate search with the potential found, relaxed by DFT. That was the first search's, and a lower one was then found. But a freer search for the etchant's first reaction there, which has a record of its own, did find a path on which this bond parts.", "values": [{"quantity": "barrier", "definition": "No path was found.", "eV": null}, {"quantity": "reaction energy, with further reactions", "definition": "The energy of the surface after the step less that of the reactants apart. It's negative where the step releases energy. It isn't that of the equation as written, since other bonds have changed too (in the surface after the step, Ge37–Br75 formed, and Ge28–Ge37 parted).", "eV": {"r²SCAN+rVV10": -1.07, "HSE06-D3(BJ)": -0.79, "rev-vdW-DF2": -1.21, "RPBE": -0.55}, "agreement": "The slab's 3 methods with dispersion agree on the sign, and span 0.42 eV, or 39% of r²SCAN+rVV10's value. RPBE, without dispersion, has the same sign as r²SCAN+rVV10.", "zero_point_term_to_add_eV": {"r²SCAN+rVV10": 0.0}}, {"quantity": "reaction energy to the lowest product found", "definition": "The same equation's energy, to the lowest product found, which was built from another halogen's product of this step, and relaxed by DFT. No path to that product was calculated. This case's series take this value. Its route or site: directly. In it Ge40 is bonded to Ge49, Ge50, Br76 and Ge31; Ge46 is bonded to F64, F73, Br75, Ge37 and Br76; Br75 is bonded to Ge46; Br76 is bonded to Ge40 and Ge46. The lowest product also has Ge54–F73 formed, which its energy includes. In the lowest product Br76 bridges Ge40 and Ge46, which the equation doesn't show.", "eV": {"r²SCAN+rVV10": -1.17, "HSE06-D3(BJ)": -0.94, "rev-vdW-DF2": -0.97, "RPBE": -0.06}, "agreement": "The slab's 3 methods with dispersion agree on the sign, and span 0.23 eV, or 20% of r²SCAN+rVV10's value. RPBE, without dispersion, has the same sign as r²SCAN+rVV10."}], "states": {"about": "All of these are r²SCAN+rVV10's, unless a key names another method. An atom's number is its place in the cell, and a bonded neighbour is any atom within about 1.3 times the sum of the covalent radii, which at a saddle can be a mere contact. Energies count from the surface before the step, with any arriving gas far away. Bader's charges are left out where their basins were doubtful, and on a slab with covalent bonds between like atoms, where their signs can mislead. Löwdin's are on another scale, and are too positive by the electrons that their orbitals miss, as their mean shows. A slab's gap and edges are those of the whole thin slab at its k-points, surface states and underside included, so they aren't the material's own. Those points omit Γ, so they can overstate even the slab's gap, and serve only to compare states. Where a molecule has no bound empty level, its LUMO is a state of its box. The dipole is the whole cell's, and is positive where its positive end is on top.", "in_order": [{"state": "the surface before the step", "is": "a minimum", "lengths_Å": {"Ge46–Ge37": 2.43}, "bonded_neighbours_Å": {"Ge37": "Ge52 2.42, Ge47 2.42, Ge46 2.43, Ge28 2.49", "Ge46": "F64 1.73, F73 1.75, F74 2.31, Ge37 2.43, Ge40 2.43"}, "loewdin_charges_e": {"Ge37": -0.08, "Ge46": 1.14, "mean of all atoms": 0.03}, "gap_eV": {"r²SCAN+rVV10": 1.49, "HSE06-D3(BJ)": 1.86}, "band_edges_from_the_vacuum_eV": {"r²SCAN+rVV10": {"highest_filled": -7.54, "lowest_empty": -6.05}, "HSE06-D3(BJ)": {"highest_filled": -7.86, "lowest_empty": -6.0}}, "dipole_e_Å": -1.97}, {"state": "the arriving gas", "is": "a molecule of Br₂", "lengths_Å": {"Br75–Br76": 2.29}, "bonded_neighbours_Å": {"Br75": "Br76 2.29", "Br76": "Br75 2.29"}, "loewdin_charges_e": {"Br75": 0.03, "Br76": 0.03, "mean of all atoms": 0.03}, "homo_lumo_gap_eV": {"r²SCAN+rVV10": 2.65, "HSE06-D3(BJ)": 3.71}}, {"state": "the surface after the step", "is": "a minimum", "energy_eV": -1.07, "lengths_Å": {"Ge46–Br75": 2.67, "Ge37–Br76": 2.29, "Br75–Br76": 3.62, "Ge46–Ge37": 4.28}, "bonded_neighbours_Å": {"Ge37": "Br76 2.29, Br75 2.39, Ge52 2.46, Ge47 2.50", "Ge46": "F64 1.71, F73 1.75, F67 2.20, Ge40 2.60, Br75 2.67", "Br75": "Ge37 2.39, Ge46 2.67", "Br76": "Ge37 2.29"}, "loewdin_charges_e": {"Ge37": 0.39, "Ge46": 1.21, "Br75": 0.01, "Br76": -0.06, "mean of all atoms": 0.03}, "gap_eV": {"r²SCAN+rVV10": 1.0, "HSE06-D3(BJ)": 1.39}, "band_edges_from_the_vacuum_eV": {"r²SCAN+rVV10": {"highest_filled": -6.77, "lowest_empty": -5.77}, "HSE06-D3(BJ)": {"highest_filled": -7.05, "lowest_empty": -5.65}}, "dipole_e_Å": -1.38, "other_bonds_since_the_reactants": "Ge37–Br75 and Ge46–F67 formed, and Ge28–Ge37 and Ge46–F74 parted"}]}, "structures": {"about": "Positions in Å of the reacting groups and the atoms that hold them, with the vacuum along +z. The minima and saddles are r²SCAN+rVV10's. The slab is periodic in its plane, so two bonded atoms may be printed a cell apart.", "the surface before the step": "Ge28 2.04 8.07 11.71; Ge37 1.97 8.24 14.19; Ge40 6.04 8.24 14.19; Ge46 4.01 7.65 15.38; Ge47 1.94 10.57 14.84; Ge52 -0.02 7.04 14.86; F64 4.01 8.64 16.80; F67 8.09 6.96 16.59; F73 4.01 6.05 16.08; F74 4.01 6.26 13.54", "the surface after the step": "Ge28 1.97 8.08 12.07; Ge37 1.48 8.42 16.08; Ge40 6.21 8.22 14.01; Ge46 5.63 7.44 16.42; Ge47 2.12 10.61 15.07; Ge52 -0.14 6.90 15.02; F64 5.85 7.91 18.05; F67 7.83 7.33 16.41; F73 5.78 5.70 16.46; F74 4.18 6.35 14.16; Br75 3.09 6.97 17.10; Br76 0.33 9.15 17.91"}, "notes_on_the_results": {"doubts": ["By the surface after the step, Ge37–Br75 formed, and Ge28–Ge37 and Ge46–F74 parted too. The equation doesn't show that, and the energies include it.", "In the surface after the step Br75 bridges Ge37 and Ge46, which the equation doesn't show."]}, "run_times": ["r²SCAN+rVV10 relaxation, with the learned potential PET-MAD choosing the steps, 12 runs (72 to 76 atoms): 61 to 265 s each on 16 vCPUs (AMD EPYC, AMD EPYC 9755, Intel Xeon).", "r²SCAN+rVV10 single point, with a search for lower electronic states, 15 runs (72 to 76 atoms): 125 to 520 s each on 16 vCPUs (AMD EPYC, AMD EPYC 9755, Intel Xeon, Intel Xeon 6975P-C, Intel Xeon Platinum 8488C).", "search for the lowest product with the learned potential PET-MAD and D3(BJ), 2 runs (74 to 76 atoms): 159 to 315 s each on 16 vCPUs (AMD EPYC).", "r²SCAN+rVV10 relaxation of a molecule in the DFT code, with the learned potential PET-MAD choosing the steps, 2 runs (2 atoms): 16 to 46 s each on 8 vCPUs (AMD EPYC, Intel Xeon).", "r²SCAN+rVV10 single point of a molecule in the DFT code, with a search for lower electronic states, 2 runs (2 atoms): 18 to 60 s each on 8 vCPUs (AMD EPYC, Intel Xeon).", "relaxations with the learned potential PET-MAD and D3(BJ) (74 atoms): 151 s on 8 vCPUs (AMD EPYC).", "search for the step's paths with the learned potential PET-MAD and D3(BJ), 2 runs (76 atoms): 1,898 to 2,597 s each on 16 vCPUs (AMD EPYC, Intel Xeon).", "starts for a second search with the learned potential PET-MAD and D3(BJ), 2 runs (76 atoms): 161 to 275 s each on 8 vCPUs (AMD EPYC).", "searches for saddles and their ends with a learned potential, and not DFT, 2 runs (76 atoms): 36 to 221 s each on one shared H100.", "rev-vdW-DF2 single point of a molecule in the DFT code, with a search for lower electronic states (2 atoms): 36 s on 8 vCPUs (Intel Xeon).", "RPBE single point of a molecule in the DFT code, with a search for lower electronic states (2 atoms): 22 s on 8 vCPUs (Intel Xeon).", "HSE06-D3(BJ) single point of a molecule in the DFT code, with a search for lower electronic states (2 atoms): 42 s on 8 vCPUs (Intel Xeon).", "rev-vdW-DF2 single point, with a search for lower electronic states, 4 runs (74 to 76 atoms): 92 to 438 s each on 16 vCPUs (AMD EPYC, AMD EPYC 9755, Intel Xeon).", "RPBE single point, with a search for lower electronic states, 4 runs (74 to 76 atoms): 73 to 286 s each on 16 vCPUs (AMD EPYC, AMD EPYC 9755, Intel Xeon).", "HSE06-D3(BJ) single point, with a search for lower electronic states, 3 runs (74 to 76 atoms): 26 to 28 s each on one H100.", "r²SCAN+rVV10 force constants by finite differences in the DFT code, 6 runs (74 to 76 atoms): 1,401 to 2,337 s each on 16 vCPUs (AMD EPYC 9755, Intel Xeon 6975P-C).", "r²SCAN+rVV10 force constants by finite differences in the DFT code (2 atoms): 93 s on 8 vCPUs (Intel Xeon).", "r²SCAN+rVV10 search for saddles and their ends in the DFT code, with the learned potential PET-MAD choosing the steps (76 atoms): 3,297 s on 16 vCPUs (Intel Xeon).", "HSE06-D3(BJ) single point, with a search for lower electronic states (74 atoms): 1,448 s on 16 vCPUs (Intel Xeon).", "rev-vdW-DF2 single points on 3 structures in the DFT code, with a search for lower electronic states (76 atoms): 643 s on 16 vCPUs (Intel Xeon).", "RPBE single points on 3 structures in the DFT code, with a search for lower electronic states (76 atoms): 350 s on 16 vCPUs (AMD EPYC).", "HSE06-D3(BJ) single points on 3 structures in the DFT code, with a search for lower electronic states (76 atoms): 73 s on one H100.", "search for open lines to the bond with the learned potential PET-MAD and D3(BJ) (76 atoms): 490 s on 16 vCPUs (AMD EPYC).", "search for an intact product with the learned potential PET-MAD and D3(BJ) (76 atoms): 276 s on 16 vCPUs (Intel Xeon).", "ωB97M-V single point, with a search for lower electronic states (76 atoms): 64 s on one H100."]}